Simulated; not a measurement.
{"formula": "CaCr2O4", "space_group": "Pnma", "property": "orbital make-up of the electronic states", "method": {"name": "r²SCAN+U (U = 1 eV on Cr), with Löwdin's projections of the states", "program": "our DFT code", "known_error": "In our tests on eleven compounds of Cr to Ni, VASP's U, which acts on other orbitals than our DFT code's, gave the d states 1 to 9 points more of the valence edge, in one made the lowest empty state another band's, and moved the d states' centre up by up to 0.4 eV and the anion's p down by up to 0.6 in the five where those were compared, while another choice of orbitals often changes a share by 10 to 60% of itself."}, "notes": ["Our DFT code projects the states on free atoms' orbitals, made orthogonal by Löwdin's method, and our own script averages over energy, so counts and shares are approximate.", "A shell's centre is the mean energy of the middle 80% of its filled states, over all its element's atoms, and its marks are the means around their 10% and 90% points. Its count includes its share of the bonds, so a formally empty shell has one too.", "What a shell has below the lowest energy that is counted, as in the 2s bands of N, O and F, is left out, so its count can be short.", "Energies are from the valence-band top, and states are counted down to −12 eV. A shell may have gaps between its marks, so its centre is a mean and needn't be a level. Weight in a distant band can pull a mark far out, and the centre too.", "The U lowers the filled states of the shell that it acts on and raises the empty ones, so these figures depend on its size.", "The shares of the highest filled and the lowest empty state are means over any states that are degenerate with them. Those within 0.3 eV can differ, since a flatter band nearby can outweigh that state.", "The rest of the states lies in shells that aren't named, such as most elements' outer s, or in no orbital, as between the atoms. Most metals' empty p shells aren't projected on, so their neighbours' counts and shares take in part of that weight.", "The empty d shell of Ca is projected on for the shares, and not for the counts.", "The d shell of Ca is wide enough to take in part of the neighbours' states, so its weight in the filled states can be too high.", "The remaining notes are on the crystal's structure and ground state.", "In our tests on oxides, the gap in r²SCAN with a U missed measured ones by 0.5 eV on average, and was about as often too wide as too narrow.", "r²SCAN+U can choose the wrong magnetic order, or give one to a crystal that really has none."], "structure": {"cell": {"a": 9.091, "b": 2.967, "c": 10.64}, "sites": [["Ca", "4c", 0.2404, 0.25, 0.1594], ["Cr", "4c", 0.0596, 0.25, 0.3871], ["Cr", "4c", 0.0836, 0.25, 0.8991], ["O", "4c", 0.0827, 0.25, 0.573], ["O", "4c", 0.2977, 0.25, 0.839], ["O", "4c", 0.3833, 0.25, 0.525], ["O", "4c", 0.4726, 0.25, 0.2852]], "relaxed_in": "r²SCAN+U (U = 1 eV on Cr)", "starting_structure": "a measured one from the Crystallography Open Database"}, "values": {"filled_shells": {"Cr 3d": {"electrons_per_atom": 4.1, "centre_eV": -2.24, "lower_mark_eV": -5.2, "upper_mark_eV": -0.3}, "O 2p": {"electrons_per_atom": 5.1, "centre_eV": -3.45, "lower_mark_eV": -5.3, "upper_mark_eV": -1.4}}, "shares_within_0.3_eV_of_the_valence_band_top_percent": {"Cr 3d": 61, "O 2p": 35, "Ca 3d": 1, "the rest": 4}, "shares_within_0.3_eV_of_the_conduction_band_bottom_percent": {"Cr 3d": 75, "O 2p": 14, "Ca 3d": 2, "the rest": 9}, "shares_of_the_highest_filled_state_percent": {"Cr 3d": 56, "O 2p": 39, "Ca 3d": 1, "the rest": 4}, "shares_of_the_lowest_empty_state_percent": {"Cr 3d": 72, "O 2p": 14, "Ca 3d": 3, "the rest": 11}}, "ground_state": {"method": "r²SCAN+U", "program": "our DFT code", "energy_above_hull_meV_per_atom": 0, "magnetic_order": "antiferromagnetic"}, "run_times": {"this_property": ["Our DFT code, r²SCAN+U single point with density of states, 2 runs (56 atoms, 45 k-points, 360-point k-mesh for the density of states, spin-polarised): 8.0 min each on 16 vCPUs (AMD EPYC).", "Of these, the runs added for the analysis of the shells (methods run: r²SCAN+U) used 2.1 vCPU-hours.", "Of these, the runs added for the analysis of the band edges (methods run: r²SCAN+U) used 2.1 vCPU-hours.", "A calculation may also rest on runs that weren't added for it."]}}